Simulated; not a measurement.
{"formula": "CoNiB2", "space_group": "Amm2", "property": "Bader charges", "method": {"name": "r²SCAN, with Bader's analysis of the density", "program": "our DFT code", "known_error": "In our tests on over 100 crystals, our DFT code's and VASP's mean charges of an element differed by 0.01 e in the median, and by about 0.3 e at most, in perchlorates, where our DFT code's match a calculation with all the electrons."}, "notes": ["A Bader charge is not an oxidation state: in a salt it's usually smaller, and in an alloy it also counts how the atoms share the space.", "Our own script averages the atoms' charges, and gives any maximum of the density on a bond between two like atoms of a non-metal or metalloid to those atoms.", "Electrons between the atoms, as in an electride, count as an atom's unless the density has a maximum there.", "The remaining notes are on the crystal's structure and ground state.", "r²SCAN puts the magnetic metals Cr, Fe and Co too low in energy beside many of their compounds, so one that has been made can seem unstable, most of all where that element is among its competing phases.", "r²SCAN can give a metal moments that are too large, or that the real one lacks, and can choose the wrong order."], "values": {"mean_charges_e": {"Co": 0.33, "Ni": 0.23, "B": -0.28}, "mean_basin_volumes_Å3": {"Co": 8.8, "Ni": 8.9, "B": 6.8}}, "structure": {"cell": {"a": 2.976, "b": 2.909, "c": 7.207}, "sites": [["Co", "2a", 0, 0, 0], ["Ni", "2b", 0.5, 0, 0.2866], ["B", "2a", 0, 0, 0.7109], ["B", "2b", 0.5, 0, 0.5708]], "relaxed_in": "r²SCAN", "starting_structure": "a calculated one from the Open Quantum Materials Database"}, "ground_state": {"method": "r²SCAN", "program": "our DFT code", "energy_above_hull_meV_per_atom": 18, "magnetic_order": "antiferromagnetic"}, "run_times": {"this_property": ["Our DFT code, r²SCAN single point with Bader charges (8 atoms, 3,645 k-points, spin-polarised): 56 s on 16 vCPUs (AMD EPYC)."]}}